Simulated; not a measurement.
{"formula": "WMn3Pt12", "space_group": "P4/mmm", "property": "magnetocrystalline anisotropy and orbital moments", "method": {"name": "r²SCAN with spin–orbit coupling, in the projected form, by second variation, summed by tetrahedra", "program": "dft", "known_error": "On 20 ferromagnetic metals in our tests, given their measured structures and orders, it had the measured easy direction for 16 and the anisotropy constant within a factor of two for 10, but another order can reverse its sign. r²SCAN has no unique form for spins that can tilt. On 60 random magnets with small cells, in the DFT code but with smearing, older PAW data and coarser k-meshes, the spin–orbit part in its multicollinear form, which we trust less, differed from the projected form's by a median of 21%, and had the other sign for 6. In the projected form, second variation came within 10% of self-consistent runs for 56 of the 58 of those that had both."}, "notes": ["These values belong to the calculated collinear order, which may well not be the real one, and another order would have others.", "With so heavy an element, second variation can be a third off a self-consistent result.", "The anisotropy is for 0 K, and includes the dipolar energy. We haven't tested the orbital moments against measurements.", "An element's sites are numbered as they come in the structure.", "The remaining notes are on the crystal's structure and ground state.", "r²SCAN can give a metal moments that are too large, or that the real one lacks, and can choose the wrong order."], "caution": "The crystal's structure or ground state is in some doubt; see the notes after the results.", "values": {"anisotropy_constant_MJ_per_m3": -1.66, "anisotropy_energy_meV_per_magnetic_atom": -0.83, "easy_plane_at_right_angles_to": "c", "direction_is_clear_of_the_k_point_error": true, "field_that_turns_it_out_of_the_plane_T": 6.0, "spin_magnetisation_T": 0.7, "orbital_moments_μB": {"spins along c": {"W": -0.014, "Mn1": 0.019, "Mn2": 0.028, "Pt1": 0.007, "Pt2": 0.028, "Pt3": 0.021, "Pt4": 0.009, "Pt5": 0.019}, "spins along a": {"W": -0.004, "Mn1": 0.019, "Mn2": 0.029, "Pt1": 0.002, "Pt2": 0.023, "Pt3": 0.009, "Pt4": 0.011, "Pt5": 0.021}}}, "structure": {"cell": {"a": 3.923, "c": 15.67}, "sites": [["W", "1a", 0, 0, 0], ["Mn", "1b", 0, 0, 0.5], ["Mn", "2g", 0, 0, 0.2548], ["Pt", "1c", 0.5, 0.5, 0], ["Pt", "1d", 0.5, 0.5, 0.5], ["Pt", "2h", 0.5, 0.5, 0.2493], ["Pt", "4i", 0, 0.5, 0.1224], ["Pt", "4i", 0, 0.5, 0.3756]], "relaxed_in": "r²SCAN", "starting_structure": "a calculated one from the Alexandria database"}, "ground_state": {"method": "r²SCAN", "program": "dft", "energy_above_hull_meV_per_atom": 7, "magnetic_order": "ferromagnetic", "kind_of_order_is_decided_in_this_method": false}, "notes_on_the_results": {"notes": ["Spin–orbit coupling is added to the collinear state by second variation. In r²SCAN the spin moments within atomic spheres are W 0.17, Mn1 4.09, Mn2 4.14, Pt1 0.05, Pt2 0.23, Pt3 0.18, Pt4 0.10, Pt5 0.22 μB.", "The spins lie in the plane at right angles to c. Along c they cost 0.83 meV per magnetic atom more, so K = −1.66 MJ/m³, to within about 0.13 from the k-points and how they are summed.", "In meV per magnetic atom, the energy along a less that along c is made of −0.67 from spin–orbit coupling in second variation with smearing, −0.13 from removing the smearing and −0.03 from the dipolar fields between the atoms (without a sample's shape). Half the change in each element's spin–orbit energy is W −0.17, Mn +0.09, Pt −0.50. That splits what two elements cause together equally between them, and would add up to the first part if second order were exact.", "Orbital moments are means over a site's atoms, projected on orthogonalised (Löwdin) atomic orbitals, in second variation, and positive where parallel to the atom's spin.", "As a magnet it has no easy axis, and so no magnetic hardness.", "The dipolar part is summed over the spin density of the run without spin–orbit coupling. It leaves out each atom's field on itself, taking an atom to be all the points that lie nearest to it.", "In its projected form, r²SCAN sees the spin density only along the direction that is being tested, so a tilt of the spins away from that direction has no exchange field.", "The finest k-mesh has 5,400 points. The directions' energies are summed on it by tetrahedra, which have no smearing but converge more slowly with the k-mesh. The density, the spin and orbital moments and the elements' shares have a Gaussian smearing of 0.1 eV. The PAW data and the cutoff, of 627 eV, are the defaults of the DFT code.", "The remaining notes are on the crystal's structure and ground state.", "The magnetic order is undecided, since the lowest states are too close to rank with confidence."]}, "run_times": {"this_property": ["r²SCAN single point (16 atoms, 200 k-points, spin-polarised): 49 s on 8 vCPUs (Intel Xeon).", "NumPy and SciPy, dipolar sum over the spin density: 12 s on 8 vCPUs (Intel Xeon).", "r²SCAN single point with force-theorem magnetic anisotropy, continued from the converged state, 2 runs (16 atoms, 200 k-points, spin-polarised): 14 min (1,600-point k-mesh for the non-self-consistent bands) and 17 min (5,400-point k-mesh for the non-self-consistent bands) on 8 vCPUs (Intel Xeon).", "Together these used 4.2 vCPU-hours."]}}